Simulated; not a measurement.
{"formula": "HfCo2", "space_group": "Fd-3m", "property": "relaxed structure and ground state", "method": {"name": "PBEsol", "program": "VASP 6.6.1", "in_general": "The crystal is relaxed with density functional theory in VASP, a plane-wave PAW code, using PBEsol, a GGA functional, with spin. DFT starts from a learned potential's guess (PET-MAD or PET-OMat) where that lies near the starting structure, and from the starting structure too where the guess goes far. A few collinear magnetic orders are tried wherever a moment survives, and the relaxation keeps the starting symmetry unless such an order lowers it. All this is at 0 K, for perfectly ordered crystals, without zero-point energy, spin–orbit coupling, a Hubbard U or long-range dispersion forces. VASP gives the energies, forces and stresses, and our own optimiser moves the atoms and the cell, with the stress corrected for the finite cutoff."}, "notes": ["This is the lowest state found from seven collinear starts."], "structure": {"origin_choice": 2, "cell": {"a": 6.768}, "sites": [["Hf", "8a", 0.125, 0.125, 0.125], ["Co", "16d", 0.5, 0.5, 0.5]], "relaxed_in": "PBEsol", "starting_structure": "a measured one from the Crystallography Open Database", "before_relaxation": {"space_group": "Fd-3m", "origin_choice": 2, "cell": {"a": 6.898}, "sites": [["Hf", "8a", 0.125, 0.125, 0.125], ["Co", "16d", 0.5, 0.5, 0.5]]}}, "values": {"volume_Å3_per_atom": 12.92, "density_g_per_cm3": 12.7, "formation_energy_eV_per_atom": -0.407, "band_gap_eV": 0.0, "magnetic_order": "ferromagnetic", "net_spin_moment_μB_per_formula_unit": 0.48, "largest_atomic_spin_moment_μB": 0.28}, "measured": ["Measured at an unlisted temperature: a = 6.898 Å (Buschow et al., Journal of the Less-Common Metals 59, 61, 1978; COD 1524140). The relaxed volume is 5.5% smaller."], "notes_on_the_results": {"notes": ["Relaxed HfCo₂: space group Fd-3m, 6 atoms in the primitive cell, 12.92 Å³ per atom, 12.70 g/cm³", "Neighbours: Hf has 12 Co at 2.81 Å and 4 Hf at 2.93 Å. Co has 6 Co at 2.39 Å and 6 Hf at 2.81 Å [icosahedron].", "Formation energy: −0.407 eV per atom, from hcp Hf (space group P6_3/mmc) and ferromagnetic hcp Co (space group P6_3/mmc).", "Magnetism: ferromagnetic, with a net moment of 0.48 μB per formula unit (μ₀M = 0.144 T). The moments within atomic spheres, whose radii are about 0.4 of each atom's shortest bond and so grow with it, are Hf −0.04, Co 0.28 μB.", "Band gap (PBEsol): none, so it is a metal. The density of states at the Fermi level, averaged over about 0.1 eV, is 1.33 per eV per atom. Its spin polarisation is 18%, in favour of the majority spin."]}, "run_times": {"this_calculation": ["VASP, PBEsol single point, 12 runs: from 24 s (6 atoms, 7×7×7 k-mesh, light settings) to 5.0 min (12 atoms, 256 k-points, spin-polarised, light settings) on 16 vCPUs, summing to 19 min.", "The learned potential PET-OMat, finite-difference Hessian to precondition DFT's relaxation, 2 runs (6 atoms): 8 s each on 4 vCPUs (AMD EPYC).", "VASP, PBEsol relaxation, 2 runs (6 atoms, 6×6×6 k-mesh, spin-polarised, 3 steps): 1.9 to 2.0 min each on 16 vCPUs (AMD EPYC).", "VASP, PBEsol single point with band energies (6 atoms, 9×9×9 k-mesh, bands at 68 k-points, spin-polarised): 73 s on 16 vCPUs (AMD EPYC).", "Together these used 6.4 vCPU-hours."]}}